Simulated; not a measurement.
{"formula": "C7H6BrNO", "space_group": "P2_12_12_1", "property": "spin–orbit splittings at the band edges", "method": {"name": "r²SCAN with spin–orbit coupling", "program": "dft", "known_error": "In our tests on 11 semiconductors with no atom heavier than tellurium, r²SCAN's split-off energies were typically 5% under the measured ones (in Carrier and Wei, arXiv:cond-mat/0403409), while its gaps are usually too narrow, and its spin splittings have had only one test against measurement (Sakano et al., arXiv:1205.3005)."}, "notes": ["The bands, and so the gap, were made self-consistent with spin–orbit coupling, with no atom moved.", "Coordinates of k are in the reciprocal axes of the conventional cell.", "The remaining notes are on the crystal's structure and ground state.", "In a crystal of molecules, the gap in r²SCAN+rVV10 was typically 35 to 45% narrower than by G₀W₀ in our tests."], "values": {"r²SCAN_gap_without_the_coupling_eV": 3.09, "r²SCAN_gap_with_the_coupling_eV": 3.08, "valence_top_at": "near k = (0.48, 0, 0)", "conduction_bottom_at": "Γ", "valence_spin_splitting_meV": 3, "conduction_spin_splitting_meV": 0, "conduction_spin_splitting_coefficient_α_eV_Å": "under 0.05"}, "structure": {"cell": {"a": 4.593, "b": 6.57, "c": 22.486}, "sites": [["C", "4a", 0.0061, 0.2404, 0.345], ["C", "4a", 0.0283, 0.4954, 0.4228], ["C", "4a", 0.0542, 0.9934, 0.8952], ["C", "4a", 0.0955, 0.0649, 0.3164], ["C", "4a", 0.1369, 0.3053, 0.3982], ["C", "4a", 0.1429, 0.8157, 0.9232], ["C", "4a", 0.1834, 0.0492, 0.842], ["H", "4a", -0.0055, 0.0179, 0.2751], ["H", "4a", 0.0263, 0.3224, 0.0081], ["H", "4a", 0.1183, 0.5842, 0.5856], ["H", "4a", 0.0396, 0.7714, 0.9643], ["H", "4a", 0.1689, 0.8299, 0.1742], ["H", "4a", 0.1766, 0.0506, 0.0952], ["O", "4a", 0.1033, 0.4455, 0.9865], ["N", "4a", 0.1367, 0.616, 0.4619], ["Br", "4a", 0.0488, 0.285, 0.8014]], "relaxed_in": "r²SCAN+rVV10", "starting_structure": "a measured one from the Crystallography Open Database"}, "ground_state": {"method": "r²SCAN+rVV10", "program": "dft", "energy_above_hull_meV_per_atom": 398, "magnetic_order": "none"}, "notes_on_the_results": {"notes": ["Without the coupling, neither edge is a threefold level that lies clear of the other bands, so no split-off energy is given.", "Spins at the valence edge: the band's two branches lie 2.5 meV apart. The edge lies 0.028 Å⁻¹ from the zone-boundary point k = (0.5, 0, 0), where time reversal makes them meet, and 1.1 meV higher than the band there. At that point the level is fourfold, or nearly, so no one linear coefficient describes it. In the directions that were tried, a step of 0.004 Å⁻¹ parts the two levels nearest the gap as an α of up to 0.09 eV Å would, which doesn't count.", "Spins at the conduction edge: the band's two branches lie within 1 meV of each other. Near Γ they have no splitting that is linear in k, or one with a coefficient under 0.05 eV Å. The fit gives about 0.009, which is too small to be resolved here.", "The remaining notes are on the crystal's structure and ground state.", "Its volume ends 5% smaller than in the measured structure from which it began. The calculation leaves out thermal and zero-point expansion."]}, "run_times": {"this_property": ["r²SCAN single point, 2 runs (64 atoms): 10 s (18 k-points) and 35 s (60 k-points) on 16 vCPUs (Intel Xeon).", "r²SCAN single point with band energies, 3 runs (64 atoms, 18 k-points): from 9 s (bands at 12 k-points) to 29 s (bands at 42 k-points) on 16 vCPUs, summing to 48 s.", "r²SCAN+SOC single point with band energies (64 atoms, 18 k-points, with a search for the band edges over many further k-points): 4.0 min on 16 vCPUs (Intel Xeon).", "Together these used 89 vCPU-minutes."]}}